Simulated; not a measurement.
{"material": "V₂B₃ on CdTe(110)", "family": "metallic compounds on III–V and II–VI semiconductors", "design": {"semiconductor": "CdTe", "face": "(110)", "contact": "V2B3"}, "name": "V₂B₃ on CdTe(110)", "semiconductor": "CdTe", "semiconductor_face": "(110)", "contact": "V2B3", "contact_structure": "relaxed from COD 1510956", "contact_space_group": "Cmcm", "spin": "none, so any magnetic order is left out", "terminating_element": null, "segregated_element": null, "method": "Periodic cells of alternating semiconductor and contact, each with two interfaces and its own orientation of the contact, which takes the strain. The learned potential PET-MAD chose each cell's endings and arrangement. Our DFT code then relaxed all but the semiconductor's middle in r²SCAN (PAW, 480 eV). A barrier joins r²SCAN's Fermi level to the bulk's HSE06 band edges through the electrostatic potential in that middle, with spin–orbit coupling in the valence edge. It and the interface energy are means of the cell's two interfaces. The interface energy is against the bulk semiconductor and the strained contact, whose strain energy is the learned potential's, at the chemical potentials given, which are in the middle of any range that is left free, and against the pure element for any added atoms. That with no reservoir has each cell at the potentials that favour it least, of those that the two crystals allow. A relaxation has settled once its forces are under 0.12 eV/Å and the next step promises under 0.03 eV, or once they are under 0.35 eV/Å and two steps have gained under 0.03 eV.", "check_against_measurements": {"summary": "This method failed its comparison with measurements on such contacts. Against 47 published barriers of cleanly laid contacts on III–V crystals, nearly all pure metals and two on an antimony-covered face, it was 0.30 eV off (root mean square), and 0.19 eV too low on average. The difference between two contacts on one crystal was 0.22 eV off, which is worse than the 0.17 eV of predicting none, though the difference between two semiconductors under one metal did beat that. These compounds, the ordered alloys and interface energies are unchecked. So these values are this method's, and aren't known to be a real contact's.", "properties": {}}, "notes": ["with one cell, the barrier is that of the arrangement found, and another search could give a different one", "every interface is clean and at 0 K; the search lets the outer 3 to 4 Å of each crystal mix, which for a reactive metal can take up most or all of the contact, as that may be only 11 Å thick", "the search is short and can miss the lowest arrangement, and the barriers have no image lowering or band bending", "the k-mesh is shifted to leave out the zone's centre, so states at a band's very edge aren't sampled; a negative barrier means that the Fermi level lies in the band, and its size is rough", "VASP supplied the band edges' small steps from the k-mesh to the true extrema, and the spin–orbit shift", "the comparison with measurements above has no II–VI crystal; in a separate one, electron barriers on ZnS, ZnTe and CdTe were nearly 0.4 eV too low"], "caution": "Some of these results are doubtful; see the notes after them.", "electron_barrier_eV": 0.0, "hole_barrier_eV": 1.24, "hse06_band_gap_eV": 1.24, "interface_energy_J_per_m2": 2.02, "interface_energy_with_no_reservoir_J_per_m2": 3.25, "values_are": "means over the cells", "cells_without_a_result": 0, "barrier_standard_error_eV": 0.27, "barrier_standard_error_is": "from the difference between a cell's two interfaces", "chemical_potentials_against_the_elements_eV": {"Cd": -0.57, "Te": -0.57, "V": -1.06, "B": -0.71}, "cells": [{"contact_face": "(010)", "contact_strains_percent": [3.4, -1.6], "area_angstrom2": 91.3, "formula": "B120Cd31Te37V90", "electron_barrier_eV": 0.0, "hole_barrier_eV": 1.24, "interface_energy_J_per_m2": 2.02, "rough_electron_barriers_at_the_semiconductors_upper_and_lower_faces_from_the_field_in_its_middle_eV": [0.28, -0.27], "k_mesh": [4, 2, 1], "largest_force_eV_per_angstrom": 0.082, "relaxation_settled": true, "thickest_mixed_layer_angstrom": 0.0, "contact_atoms": 210, "contact_atoms_over_3.6_angstrom_from_the_semiconductors": 175, "structure_from_the_learned_potential": {"lattice_angstrom": [[0.0, 6.561, 0.0], [-13.917, 0.0, 0.0], [-4.632, 2.92, 46.309]], "species": ["V", "V", "V", "V", "V", "V", "V", "V", "V", "V", "B", "B", "B", "B", "B", "B", "B", "B", "B", "B", "B", "B", "B", "B", "B", "B", "B", "B", "B", "B", "V", "V", "V", "V", "V", "V", "V", "V", "V", "V", "Te", "Te", "Te", "Te", "Te", "Cd", "Cd", "Cd", "Te", "Te", "Cd", "Te", "Cd", "Cd", "Te", "Te", "Te", "Cd", "Cd", "Cd", "Te", "Te", "Te", "Cd", "Cd", "Cd", "Te", "Te", "Te", "Cd", "Cd", "Cd", "Te", "Te", "Te", "Cd", "Cd", "Cd", "Te", "Te", "Te", "Cd", "Cd", "Cd", "Te", "Te", "Te", "Cd", "Cd", "Cd", "Te", "Te", "Te", "Cd", "Cd", "Cd", "Cd", "Cd", "Cd", "Te", "Te", "Te", "Cd", "Te", "Te", "Te", "Te", "Te", "V", "V", "V", "V", "V", "V", "V", "V", "V", "V", "B", "B", "B", "B", "B", "B", "B", "B", "B", "B", "B", "B", "B", "B", "B", "B", "B", "B", "B", "B", "V", "V", "V", "V", "V", "V", "V", "V", "V", "V", "B", "B", "B", "B", "B", "B", "B", "B", "B", "B", "B", "B", "B", "B", "B", "B", "B", "B", "B", "B", "V", "V", "V", "V", "V", "V", "V", "V", "V", "V", "V", "V", "V", "V", "V", "V", "V", "V", "V", "V", "B", "B", "B", "B", "B", "B", "B", "B", "B", "B", "B", "B", "B", "B", "B", "B", "B", "B", "B", "B", "V", "V", "V", "V", "V", "V", "V", "V", "V", "V", "B", "B", "B", "B", "B", "B", "B", "B", "B", "B", "B", "B", "B", "B", "B", "B", "B", "B", "B", "B", "V", "V", "V", "V", "V", "V", "V", "V", "V", "V", "B", "B", "B", "B", "B", "B", "B", "B", "B", "B", "B", "B", "B", "B", "B", "B", "B", "B", "B", "B", "V", "V", "V", "V", "V", "V", "V", "V", "V", "V"], "cartesian_positions_angstrom": [[-9.114, 5.81, -16.519], [-10.518, 3.182, -16.51], [-7.721, 1.865, -16.508], [-11.916, 0.564, -16.495], [-6.338, 4.498, -16.501], [-2.156, 5.803, -16.48], [-4.95, 0.557, -16.491], [-3.541, 3.178, -16.478], [-13.299, 4.49, -16.468], [-0.772, 1.872, -16.436], [-9.816, 1.217, -15.856], [-8.415, 3.847, -15.848], [-11.214, 5.143, -15.84], [-4.251, 5.147, -15.824], [-5.652, 2.516, -15.819], [-2.848, 1.219, -15.781], [-0.07, 6.463, -15.766], [-7.039, 6.464, -15.787], [-12.588, 2.52, -15.761], [-1.478, 3.832, -15.742], [-10.512, 6.467, -14.96], [-9.116, 2.526, -14.956], [-4.953, 3.836, -14.93], [-3.562, 6.458, -14.918], [-0.779, 5.145, -14.859], [-6.346, 1.211, -14.835], [-7.734, 5.154, -14.838], [-11.88, 3.836, -14.827], [-13.283, 1.21, -14.793], [-2.167, 2.527, -14.778], [-9.795, 4.51, -14.235], [-7.055, 3.187, -14.186], [-4.271, 1.874, -14.171], [-12.548, 5.798, -14.145], [-8.513, 0.576, -14.132], [-5.615, 5.771, -14.122], [-11.119, 1.839, -14.111], [-1.485, 0.498, -14.085], [-2.942, 4.528, -14.082], [-0.023, 3.21, -14.075], [-9.098, 2.827, -12.3], [-10.47, 6.205, -12.28], [-3.652, 6.576, -12.258], [-5.165, 3.642, -12.246], [-0.271, 5.4, -12.064], [-6.705, 0.824, -12.057], [-1.705, 2.486, -12.0], [-12.534, 2.473, -11.751], [-2.206, 1.853, -9.262], [-6.968, 1.484, -9.286], [-0.053, 6.54, -9.266], [-11.748, 1.748, -9.153], [-9.46, 0.104, -9.267], [-4.469, 0.201, -9.067], [-0.004, 4.969, -6.97], [-9.282, 4.929, -7.04], [-4.635, 4.892, -6.994], [-11.608, 3.372, -6.826], [-6.978, 3.264, -6.961], [-2.281, 3.35, -6.84], [-11.598, 1.64, -4.639], [-6.959, 1.64, -4.639], [-2.32, 1.64, -4.639], [-9.278, 0.0, -4.639], [-4.639, 0.0, -4.639], [0.0, 0.0, -4.639], [-9.278, 4.92, -2.32], [-4.639, 4.92, -2.32], [0.0, 4.92, -2.32], [-6.959, 3.28, -2.32], [-2.32, 3.28, -2.32], [-11.598, 3.28, -2.32], [-6.959, 1.64, 0.0], [-2.32, 1.64, 0.0], [-11.598, 1.64, 0.0], [-4.639, 0.0, 0.0], [0.0, 0.0, 0.0], [-9.278, 0.0, 0.0], [-4.639, 4.92, 2.32], [0.0, 4.92, 2.32], [-9.278, 4.92, 2.32], [-2.32, 3.28, 2.32], [-11.598, 3.28, 2.32], [-6.959, 3.28, 2.32], [-2.32, 1.64, 4.639], [-11.598, 1.64, 4.639], [-6.959, 1.64, 4.639], [0.0, 0.0, 4.639], [-9.278, 0.0, 4.639], [-4.639, 0.0, 4.639], [0.032, 4.918, 6.965], [-9.352, 4.951, 6.98], [-4.575, 4.86, 6.93], [-11.618, 3.194, 7.006], [-7.009, 3.367, 6.879], [-2.223, 3.231, 7.004], [-4.642, 0.369, 8.788], [-9.404, 0.4, 8.942], [-13.742, 0.081, 9.149], [-6.98, 1.776, 9.171], [-2.195, 1.656, 9.41], [-11.676, 1.913, 9.501], [-1.112, 2.468, 12.03], [-13.726, 5.512, 12.187], [-3.874, 4.378, 12.23], [-9.714, 6.519, 12.26], [-8.272, 3.104, 12.304], [-5.3, 1.21, 12.312], [-6.027, 3.452, 14.069], [-7.536, 0.874, 14.07], [-3.359, 2.19, 14.118], [-10.205, 2.13, 14.125], [-11.687, 6.077, 14.126], [-1.887, 4.814, 14.13], [-13.101, 3.506, 14.133], [-0.507, 0.813, 14.156], [-8.894, 4.809, 14.205], [-4.682, 6.07, 14.21], [-12.358, 1.512, 14.734], [-10.977, 4.118, 14.752], [-6.788, 5.442, 14.76], [-2.61, 0.205, 14.771], [-1.233, 2.821, 14.781], [-8.17, 2.824, 14.868], [-5.402, 1.5, 14.878], [-3.985, 4.126, 14.904], [-9.586, 0.196, 14.905], [-13.746, 5.439, 14.919], [-11.664, 2.811, 15.67], [-1.928, 1.512, 15.689], [-7.453, 4.134, 15.698], [-6.123, 0.188, 15.701], [-13.038, 0.212, 15.716], [-10.301, 5.429, 15.72], [-4.703, 2.812, 15.727], [-3.277, 5.451, 15.727], [-0.539, 4.114, 15.724], [-8.866, 1.51, 15.727], [-13.75, 2.162, 16.577], [-9.57, 3.471, 16.583], [-10.97, 0.85, 16.581], [-6.789, 2.162, 16.587], [-5.395, 4.783, 16.591], [-8.184, 6.1, 16.589], [-4.011, 0.85, 16.592], [-2.612, 3.475, 16.593], [-12.358, 4.786, 16.588], [-1.222, 6.098, 16.596], [-8.877, 1.507, 17.462], [-6.103, 0.19, 17.45], [-1.922, 1.506, 17.442], [-13.049, 0.201, 17.453], [-10.28, 5.437, 17.455], [-7.479, 4.133, 17.448], [-4.704, 2.816, 17.465], [-3.304, 5.447, 17.463], [-0.532, 4.124, 17.459], [-11.663, 2.817, 17.43], [-9.578, 0.193, 18.382], [-6.791, 5.442, 18.387], [-2.613, 0.198, 18.389], [-13.748, 5.444, 18.38], [-10.97, 4.126, 18.381], [-8.18, 2.822, 18.384], [-5.402, 1.503, 18.386], [-4.005, 4.132, 18.388], [-1.225, 2.815, 18.385], [-12.356, 1.51, 18.38], [-7.488, 0.85, 19.045], [-4.704, 6.099, 19.044], [-0.528, 0.852, 19.041], [-11.663, 6.1, 19.042], [-8.879, 4.786, 19.039], [-6.095, 3.475, 19.045], [-3.311, 2.163, 19.046], [-1.918, 4.788, 19.046], [-13.052, 3.474, 19.04], [-10.272, 2.163, 19.04], [-9.574, 0.195, 20.691], [-6.791, 5.444, 20.694], [-2.616, 0.196, 20.694], [-13.749, 5.444, 20.69], [-10.966, 4.132, 20.69], [-8.182, 2.82, 20.692], [-5.4, 1.508, 20.694], [-4.008, 4.133, 20.695], [-1.225, 2.82, 20.692], [-12.357, 1.508, 20.69], [-7.488, 0.851, 21.344], [-4.705, 6.1, 21.344], [-0.529, 0.851, 21.341], [-11.662, 6.1, 21.34], [-8.879, 4.788, 21.341], [-6.096, 3.475, 21.345], [-3.314, 2.164, 21.344], [-1.921, 4.788, 21.343], [-13.055, 3.476, 21.34], [-10.27, 2.163, 21.34], [-8.183, 6.099, 22.277], [-5.4, 4.788, 22.279], [-1.225, 6.1, 22.275], [-12.358, 4.787, 22.273], [-9.574, 3.475, 22.275], [-6.791, 2.163, 22.279], [-4.01, 0.851, 22.278], [-2.618, 3.476, 22.277], [-13.75, 2.163, 22.273], [-10.965, 0.851, 22.274], [-8.877, 1.507, 23.144], [-6.095, 0.195, 23.147], [-1.922, 1.508, 23.144], [-13.053, 0.196, 23.141], [-10.268, 5.444, 23.142], [-7.486, 4.132, 23.146], [-4.705, 2.82, 23.147], [-3.314, 5.444, 23.146], [-0.529, 4.132, 23.142], [-11.661, 2.82, 23.141], [-8.18, 6.099, 24.0], [-5.4, 4.788, 24.002], [-1.227, 6.1, 23.996], [-12.356, 4.788, 23.993], [-9.571, 3.476, 23.997], [-6.79, 2.163, 24.002], [-4.011, 0.852, 24.001], [-2.62, 3.476, 23.998], [-13.75, 2.164, 23.994], [-10.964, 0.851, 23.994], [-7.485, 0.851, 24.862], [-4.706, 6.1, 24.864], [-0.531, 0.852, 24.852], [-11.66, 6.1, 24.852], [-8.876, 4.787, 24.859], [-6.095, 3.476, 24.864], [-3.316, 2.164, 24.86], [-1.925, 4.789, 24.856], [-13.054, 3.476, 24.851], [-10.268, 2.163, 24.855], [-6.79, 5.444, 25.718], [-4.013, 4.133, 25.716], [-13.752, 5.445, 25.704], [-10.964, 4.132, 25.706], [-8.18, 2.819, 25.714], [-5.401, 1.508, 25.719], [-2.623, 0.196, 25.712], [-1.229, 2.821, 25.706], [-12.357, 1.508, 25.704], [-9.572, 0.195, 25.71], [-7.483, 0.849, 26.586], [-4.71, 6.1, 26.591], [-0.534, 0.852, 26.571], [-11.661, 6.1, 26.572], [-8.875, 4.787, 26.582], [-6.096, 3.477, 26.591], [-3.322, 2.165, 26.584], [-1.932, 4.791, 26.577], [-13.053, 3.476, 26.57], [-10.27, 2.164, 26.576], [-8.182, 6.099, 27.515], [-5.402, 4.789, 27.529], [-1.23, 6.102, 27.5], [-12.358, 4.789, 27.499], [-9.573, 3.476, 27.508], [-6.79, 2.163, 27.518], [-4.014, 0.853, 27.52], [-2.624, 3.479, 27.509], [-13.753, 2.165, 27.495], [-10.966, 0.852, 27.502], [-6.097, 0.194, 28.183], [-3.32, 5.446, 28.177], [-13.055, 0.198, 28.146], [-10.272, 5.444, 28.157], [-7.486, 4.133, 28.176], [-4.707, 2.822, 28.181], [-1.926, 1.509, 28.154], [-0.532, 4.134, 28.138], [-11.663, 2.82, 28.156], [-8.88, 1.508, 28.156]]}, "structure_relaxed_in_r2scan": {"lattice_angstrom": [[0.0, 6.561, 0.0], [-13.917, 0.0, 0.0], [-4.635, 2.912, 46.306]], "species": ["V", "V", "V", "V", "V", "V", "V", "V", "V", "V", "B", "B", "B", "B", "B", "B", "B", "B", "B", "B", "B", "B", "B", "B", "B", "B", "B", "B", "B", "B", "V", "V", "V", "V", "V", "V", "V", "V", "V", "V", "Te", "Te", "Te", "Te", "Te", "Cd", "Cd", "Cd", "Te", "Te", "Cd", "Te", "Cd", "Cd", "Te", "Te", "Te", "Cd", "Cd", "Cd", "Te", "Te", "Te", "Cd", "Cd", "Cd", "Te", "Te", "Te", "Cd", "Cd", "Cd", "Te", "Te", "Te", "Cd", "Cd", "Cd", "Te", "Te", "Te", "Cd", "Cd", "Cd", "Te", "Te", "Te", "Cd", "Cd", "Cd", "Te", "Te", "Te", "Cd", "Cd", "Cd", "Cd", "Cd", "Cd", "Te", "Te", "Te", "Cd", "Te", "Te", "Te", "Te", "Te", "V", "V", "V", "V", "V", "V", "V", "V", "V", "V", "B", "B", "B", "B", "B", "B", "B", "B", "B", "B", "B", "B", "B", "B", "B", "B", "B", "B", "B", "B", "V", "V", "V", "V", "V", "V", "V", "V", "V", "V", "B", "B", "B", "B", "B", "B", "B", "B", "B", "B", "B", "B", "B", "B", "B", "B", "B", "B", "B", "B", "V", "V", "V", "V", "V", "V", "V", "V", "V", "V", "V", "V", "V", "V", "V", "V", "V", "V", "V", "V", "B", "B", "B", "B", "B", "B", "B", "B", "B", "B", "B", "B", "B", "B", "B", "B", "B", "B", "B", "B", "V", "V", "V", "V", "V", "V", "V", "V", "V", "V", "B", "B", "B", "B", "B", "B", "B", "B", "B", "B", "B", "B", "B", "B", "B", "B", "B", "B", "B", "B", "V", "V", "V", "V", "V", "V", "V", "V", "V", "V", "B", "B", "B", "B", "B", "B", "B", "B", "B", "B", "B", "B", "B", "B", "B", "B", "B", "B", "B", "B", "V", "V", "V", "V", "V", "V", "V", "V", "V", "V"], "cartesian_positions_angstrom": [[-9.098, 5.814, -16.511], [-10.522, 3.194, -16.507], [-7.704, 1.866, -16.506], [-11.92, 0.58, -16.489], [-6.339, 4.506, -16.499], [-2.146, 5.804, -16.473], [-4.951, 0.558, -16.488], [-3.534, 3.177, -16.476], [-13.294, 4.495, -16.457], [-0.758, 1.88, -16.422], [-9.809, 1.226, -15.856], [-8.41, 3.852, -15.849], [-11.208, 5.154, -15.832], [-4.246, 5.149, -15.83], [-5.643, 2.518, -15.822], [-2.839, 1.219, -15.782], [-0.061, 6.474, -15.753], [-7.031, 6.467, -15.777], [-12.58, 2.533, -15.738], [-1.473, 3.837, -15.731], [-10.505, 6.475, -14.95], [-9.102, 2.535, -14.956], [-4.955, 3.839, -14.931], [-3.557, 6.461, -14.921], [-0.774, 5.155, -14.854], [-6.341, 1.216, -14.844], [-7.722, 5.156, -14.847], [-11.868, 3.849, -14.827], [-13.274, 1.224, -14.788], [-2.163, 2.523, -14.784], [-9.79, 4.509, -14.216], [-7.045, 3.186, -14.18], [-4.264, 1.877, -14.166], [-12.531, 5.822, -14.119], [-8.506, 0.587, -14.123], [-5.595, 5.772, -14.108], [-11.09, 1.857, -14.108], [-1.482, 0.5, -14.064], [-2.961, 4.518, -14.085], [-0.021, 3.237, -14.058], [-9.04, 2.809, -12.319], [-10.439, 6.223, -12.293], [-3.625, 6.558, -12.273], [-5.169, 3.653, -12.264], [-0.227, 5.433, -12.04], [-6.764, 0.586, -11.996], [-1.712, 2.524, -12.002], [-12.606, 2.353, -11.811], [-2.229, 1.84, -9.24], [-6.975, 1.486, -9.274], [-0.045, 6.548, -9.299], [-11.755, 1.762, -9.153], [-9.483, 0.108, -9.318], [-4.483, 0.178, -9.128], [-0.017, 4.977, -6.957], [-9.292, 4.94, -7.035], [-4.644, 4.903, -6.987], [-11.626, 3.374, -6.847], [-6.988, 3.272, -6.983], [-2.295, 3.349, -6.858], [-11.598, 1.64, -4.639], [-6.959, 1.64, -4.639], [-2.32, 1.64, -4.639], [-9.278, 0.0, -4.639], [-4.639, 0.0, -4.639], [0.0, 0.0, -4.639], [-9.278, 4.92, -2.32], [-4.639, 4.92, -2.32], [0.0, 4.92, -2.32], [-6.959, 3.28, -2.32], [-2.32, 3.28, -2.32], [-11.598, 3.28, -2.32], [-6.959, 1.64, 0.0], [-2.32, 1.64, 0.0], [-11.598, 1.64, 0.0], [-4.639, 0.0, 0.0], [0.0, 0.0, 0.0], [-9.278, 0.0, 0.0], [-4.639, 4.92, 2.32], [0.0, 4.92, 2.32], [-9.278, 4.92, 2.32], [-2.32, 3.28, 2.32], [-11.598, 3.28, 2.32], [-6.959, 3.28, 2.32], [-2.32, 1.64, 4.639], [-11.598, 1.64, 4.639], [-6.959, 1.64, 4.639], [0.0, 0.0, 4.639], [-9.278, 0.0, 4.639], [-4.639, 0.0, 4.639], [0.038, 4.948, 6.981], [-9.36, 4.958, 6.979], [-4.587, 4.862, 6.916], [-11.632, 3.198, 7.023], [-7.025, 3.364, 6.903], [-2.217, 3.258, 6.998], [-4.633, 0.374, 8.786], [-9.407, 0.387, 9.0], [-13.753, 0.071, 9.254], [-6.98, 1.764, 9.169], [-2.205, 1.676, 9.358], [-11.671, 1.928, 9.507], [-1.219, 2.36, 12.043], [-13.741, 5.519, 12.208], [-3.905, 4.402, 12.238], [-9.675, 6.517, 12.262], [-8.275, 3.137, 12.304], [-5.26, 1.196, 12.309], [-6.075, 3.442, 14.08], [-7.481, 0.868, 14.088], [-3.366, 2.163, 14.126], [-10.207, 2.143, 14.115], [-11.675, 6.088, 14.107], [-1.905, 4.808, 14.124], [-13.103, 3.496, 14.146], [-0.51, 0.821, 14.152], [-8.884, 4.803, 14.188], [-4.692, 6.08, 14.199], [-12.362, 1.512, 14.749], [-10.974, 4.124, 14.78], [-6.785, 5.439, 14.803], [-2.61, 0.198, 14.799], [-1.231, 2.82, 14.784], [-8.159, 2.818, 14.867], [-5.41, 1.5, 14.879], [-3.989, 4.122, 14.88], [-9.582, 0.198, 14.881], [-13.749, 5.439, 14.898], [-11.662, 2.811, 15.669], [-1.928, 1.513, 15.689], [-7.464, 4.13, 15.714], [-6.113, 0.189, 15.72], [-13.043, 0.209, 15.703], [-10.296, 5.437, 15.714], [-4.702, 2.812, 15.714], [-3.287, 5.442, 15.726], [-0.531, 4.114, 15.71], [-8.868, 1.509, 15.707], [-13.747, 2.161, 16.579], [-9.576, 3.473, 16.586], [-10.975, 0.853, 16.588], [-6.789, 2.16, 16.607], [-5.409, 4.78, 16.598], [-8.168, 6.098, 16.596], [-4.003, 0.847, 16.601], [-2.606, 3.472, 16.6], [-12.339, 4.78, 16.591], [-1.238, 6.104, 16.601], [-8.875, 1.506, 17.446], [-6.095, 0.19, 17.455], [-1.92, 1.507, 17.441], [-13.046, 0.196, 17.439], [-10.273, 5.44, 17.446], [-7.482, 4.13, 17.451], [-4.703, 2.817, 17.453], [-3.306, 5.443, 17.456], [-0.53, 4.126, 17.444], [-11.659, 2.816, 17.429], [-9.575, 0.194, 18.376], [-6.79, 5.441, 18.388], [-2.613, 0.196, 18.385], [-13.745, 5.442, 18.373], [-10.965, 4.126, 18.374], [-8.18, 2.817, 18.38], [-5.399, 1.506, 18.384], [-4.005, 4.128, 18.385], [-1.222, 2.817, 18.378], [-12.354, 1.506, 18.373], [-7.489, 0.846, 19.044], [-4.7, 6.098, 19.046], [-0.524, 0.852, 19.035], [-11.66, 6.097, 19.036], [-8.88, 4.785, 19.041], [-6.094, 3.476, 19.046], [-3.308, 2.162, 19.043], [-1.915, 4.787, 19.041], [-13.048, 3.471, 19.034], [-10.269, 2.161, 19.036], [-9.572, 0.194, 20.681], [-6.788, 5.442, 20.686], [-2.614, 0.194, 20.683], [-13.749, 5.442, 20.68], [-10.965, 4.13, 20.678], [-8.18, 2.818, 20.684], [-5.398, 1.505, 20.687], [-4.006, 4.129, 20.687], [-1.224, 2.817, 20.681], [-12.354, 1.506, 20.677], [-7.484, 0.85, 21.345], [-4.702, 6.098, 21.346], [-0.526, 0.85, 21.338], [-11.659, 6.098, 21.338], [-8.875, 4.786, 21.341], [-6.093, 3.474, 21.346], [-3.31, 2.161, 21.344], [-1.92, 4.786, 21.342], [-13.052, 3.474, 21.337], [-10.268, 2.162, 21.338], [-8.18, 6.097, 22.277], [-5.398, 4.786, 22.281], [-1.222, 6.098, 22.272], [-12.356, 4.786, 22.27], [-9.572, 3.474, 22.274], [-6.789, 2.162, 22.279], [-4.006, 0.85, 22.28], [-2.614, 3.474, 22.277], [-13.747, 2.162, 22.271], [-10.964, 0.85, 22.271], [-8.876, 1.505, 23.133], [-6.09, 0.194, 23.138], [-1.919, 1.505, 23.133], [-13.053, 0.194, 23.129], [-10.264, 5.443, 23.13], [-7.485, 4.129, 23.135], [-4.703, 2.818, 23.138], [-3.314, 5.443, 23.136], [-0.525, 4.132, 23.13], [-11.66, 2.818, 23.129], [-8.178, 6.098, 24.0], [-5.398, 4.786, 24.004], [-1.226, 6.099, 23.995], [-12.355, 4.787, 23.991], [-9.568, 3.474, 23.996], [-6.788, 2.162, 24.004], [-4.009, 0.85, 24.003], [-2.618, 3.474, 24.0], [-13.749, 2.162, 23.993], [-10.962, 0.85, 23.993], [-7.481, 0.848, 24.865], [-4.703, 6.099, 24.869], [-0.529, 0.851, 24.854], [-11.659, 6.098, 24.852], [-8.874, 4.784, 24.862], [-6.093, 3.474, 24.869], [-3.313, 2.163, 24.865], [-1.923, 4.788, 24.858], [-13.051, 3.475, 24.852], [-10.266, 2.161, 24.856], [-6.787, 5.441, 25.736], [-4.009, 4.132, 25.734], [-13.752, 5.443, 25.714], [-10.961, 4.13, 25.721], [-8.174, 2.818, 25.731], [-5.402, 1.504, 25.739], [-2.62, 0.195, 25.729], [-1.226, 2.82, 25.722], [-12.355, 1.507, 25.72], [-9.568, 0.192, 25.721], [-7.48, 0.846, 26.591], [-4.705, 6.099, 26.596], [-0.53, 0.852, 26.573], [-11.658, 6.098, 26.572], [-8.871, 4.784, 26.584], [-6.09, 3.476, 26.596], [-3.318, 2.163, 26.589], [-1.927, 4.789, 26.581], [-13.051, 3.474, 26.572], [-10.264, 2.162, 26.577], [-8.178, 6.096, 27.523], [-5.398, 4.786, 27.541], [-1.225, 6.1, 27.509], [-12.357, 4.787, 27.505], [-9.57, 3.472, 27.516], [-6.787, 2.16, 27.527], [-4.009, 0.851, 27.533], [-2.618, 3.477, 27.519], [-13.75, 2.164, 27.505], [-10.962, 0.849, 27.508], [-6.093, 0.192, 28.19], [-3.312, 5.442, 28.181], [-13.05, 0.196, 28.144], [-10.269, 5.44, 28.156], [-7.484, 4.128, 28.176], [-4.702, 2.82, 28.185], [-1.92, 1.508, 28.157], [-0.528, 4.132, 28.143], [-11.66, 2.818, 28.154], [-8.875, 1.503, 28.157]]}}], "notes_on_the_results": {"notes": ["in cell 1 the two interfaces together are rich in the semiconductor's anions, as the search could choose among a face's endings and add atoms; a real contact with fewer to draw on could have another barrier", "at electron barriers under 0.12 eV the Fermi level is inside r²SCAN's own conduction band, whose electrons may hold the barrier up", "the search could add or remove atoms at the chemical potentials given, as if from a reservoir, and the interface energy includes what that gained; had the two crystals been their only source, with pure elements left over, the same cells would give 3.25 J/m², or less if those elements reacted in turn", "the calculated gap is 0.2 to 0.4 eV narrower than the measured one"]}, "run_times": ["structure search with the learned potential PET-MAD, 2 runs (214 to 278 atoms): 1,417 to 1,874 s each on 16 vCPUs (AMD EPYC).", "r²SCAN relaxation in our DFT code (278 atoms): 471 s on 60 vCPUs (Intel Xeon).", "r²SCAN single point in our DFT code (278 atoms): 1,072 s on 60 vCPUs (Intel Xeon)."]}